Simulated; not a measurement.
{"material": "amorphous SiO₂/largely crystalline HfO₂ with an oxide layer of 75% Gd and 25% Be", "family": "dipole layers between amorphous silica and largely crystalline hafnia", "design": {"dopant": "Be", "codopant": "Gd", "share": 75}, "added_cations_1e14_per_cm2": {"Be": 1.81, "Gd": 5.44}, "method": "Learned potentials made this structure. NEP89 quenched the two films, and PET-MAD relaxed them, and then, with every mass set to 25 u, melted the middle of the stack at 5000 K, held it at 3200 K for 4.5 ps, cooled it to 1400 K in 9 ps and then to 100 K, and relaxed it. r²SCAN in VASP at 420 eV (PAW, Γ point, dipole correction) then relaxed it for up to 12 steps, towards 0.12 eV/Å. Atoms tagged 0 stayed where the potentials put them, and those tagged 2 moved as one body. A threshold shift is the vacuum step of a blank, which is the same stack with a layer of HfO₂, less this stack's. The learned potential is poor for open 4f shells, so it melted Y in place of Gd, and only the DFT relaxation tells the two apart. There Gd is trivalent, with its 4f electrons held in the core, so their levels are left out of the gap. Our DFT code has no PAW file of Eu, Gd or Yb with 4f in the core, so VASP calculated these cells. The undoped ones are our DFT code's.", "check_against_measurements": "This method missed its check: for six elements, differences between mean shifts were 0.32 V off, where 0.25 was allowed and predicting no change gives 0.44. That supports a large change's direction, and not its size. The other quantities are unchecked. No measured shift was compared for Be. Measured with Gd alone, in other stacks: about −0.35 V from a cap of unknown dose, though +0.11 V without the gate's silicon overlayer (Caraveo-Frescas et al., Applied Physics Letters, 2012).", "limits": "There is no silicon channel, gate metal or fixed charge, and the layer was put at the interface by hand. The potentials have no explicit long-range electrostatics. PET-MAD's energies favour large dipoles more than r²SCAN's do, so it probably exaggerates differences between layers. The slab's free faces can set its gap. The melt's height is fixed by an assumed volume for each oxide, which the added thickness mostly repeats.", "note": "This is one small glass. Its step scatters from glass to glass by 0.6 to 1.2 V, depending on the layer, so only the mean of many is a prediction. A state's shares are of its weight inside VASP's PAW spheres, and another division would give other shares.", "zero_of_the_shifts": "The blank only adds HfO₂ to HfO₂, which should shift nothing, yet its vacuum step lies 0.26 ± 0.05 V from that of the stack with no layer, for an unknown cause. So the zero of these shifts is unsure by about that much, and those from the blank were mostly more negative than the measured ones.", "threshold_shift_of_all_cells_V": {"mean": -0.339, "standard_error": 0.062, "cells": 125, "mean_from_the_stack_with_no_layer": -0.072}, "r2SCAN": {"vacuum_step_hafnia_less_silica_eV": -1.091, "slab_gap_eV": 4.406, "highest_filled_state_shares": {"O": 0.92, "Si": 0.0, "Hf": 0.03, "Be": 0.0, "Gd": 0.04}, "lowest_empty_state_shares": {"O": 0.15, "Si": 0.0, "Hf": 0.85, "Be": 0.0, "Gd": 0.0}, "threshold_shift_V": -0.298, "largest_force_left_eV_per_angstrom": 0.132, "dopants": {"Be": {"effective_coordination_number": 3.25, "oxygen_bond_angstrom": 1.605, "share_of_its_oxygens_on_Si": 0.57, "share_of_its_oxygens_on_Hf": 0.43}, "Gd": {"effective_coordination_number": 5.17, "oxygen_bond_angstrom": 2.301, "share_of_its_oxygens_on_Si": 0.43, "share_of_its_oxygens_on_Hf": 0.74}}, "Si_O_Si_bridges": 41, "oxygens_on_one_Si": 14, "O_O_bonds": 0}, "structure_from_the_learned_potentials": {"cell_angstrom": [10.5, 10.5, 29.0], "elements": "O O O Si O O Si Si O O O O O O Si O O Si Si O O O Si O O Si Si Si Si O O O Si Si O O O O O O O O O Si O Si O O O O O O Si Si Si O Si O Si O Si O O Si O Si Si O O O O O O O Hf O O O Hf O O O Hf O O O O Hf Hf Hf O Hf Hf Hf O Hf Hf O Hf O Hf Hf O O O Hf Hf O O O O O Hf O O O Hf O O O Hf Hf O Hf O Hf Hf O O O O O O O O O Hf O O O O O O O O Be O O O O O Gd O Gd Gd Gd O Gd O Be O Gd O", "tags": "0010101110110011100001100000111101010111100011001100110001111111000011002121222112111212221121211121112122122111121222122221211111122211222212121111111111111111111", "positions_angstrom": [[1.993, 1.491, 8.916], [4.124, 2.274, 7.519], [1.215, 9.085, 12.608], [9.264, 4.665, 5.994], [9.662, 9.069, 10.842], [5.684, 2.677, 5.487], [6.164, 10.173, 8.797], [3.617, 4.198, 11.184], [6.391, 2.154, 11.706], [8.797, 4.752, 7.549], [4.014, 0.61, 13.903], [0.679, 5.692, 9.637], [2.145, 7.383, 7.979], [10.11, 0.345, 8.671], [6.651, 5.309, 10.974], [6.839, 9.294, 12.636], [3.503, 3.62, 9.697], [0.971, 0.713, 7.908], [4.201, 2.12, 5.913], [4.209, 0.537, 5.551], [8.827, 8.846, 6.004], [3.46, 2.962, 12.225], [9.7, 0.098, 10.287], [0.707, 1.694, 6.626], [6.186, 9.282, 5.984], [2.077, 8.446, 6.746], [9.853, 7.606, 6.314], [4.667, 9.713, 6.372], [8.228, 2.293, 14.601], [4.579, 8.31, 11.88], [8.265, 2.904, 9.846], [6.928, 4.928, 9.376], [0.854, 7.152, 8.944], [7.205, 1.753, 10.394], [7.365, 2.613, 7.618], [5.068, 4.931, 11.348], [4.688, 10.034, 7.96], [9.192, 10.327, 13.431], [0.099, 0.96, 11.394], [1.302, 8.179, 10.104], [7.605, 3.696, 15.051], [10.065, 7.369, 7.94], [2.804, 2.816, 5.34], [7.881, 3.848, 8.536], [6.073, 1.178, 9.386], [0.234, 6.433, 17.212], [1.689, 9.894, 7.351], [1.978, 3.761, 7.617], [10.413, 4.172, 11.76], [6.775, 6.912, 11.291], [3.549, 8.567, 6.071], [7.71, 10.076, 8.007], [10.265, 1.025, 12.985], [0.754, 5.408, 11.246], [2.926, 2.761, 8.486], [8.186, 3.61, 5.321], [1.425, 3.113, 6.232], [6.236, 9.086, 9.974], [7.622, 10.028, 13.819], [7.069, 1.105, 14.191], [6.087, 8.388, 11.431], [7.672, 4.599, 12.004], [9.242, 1.709, 15.718], [0.451, 8.292, 11.485], [9.304, 6.249, 5.578], [7.235, 2.443, 5.996], [7.643, 9.903, 6.397], [7.726, 0.898, 5.705], [8.197, 0.521, 10.642], [2.36, 5.169, 11.633], [0.268, 4.088, 5.661], [0.856, 7.983, 5.763], [8.293, 4.874, 23.626], [9.702, 8.59, 20.054], [1.749, 3.122, 23.25], [5.285, 7.615, 15.659], [8.29, 1.375, 23.622], [0.277, 10.123, 21.865], [9.664, 8.372, 22.151], [6.378, 4.62, 19.429], [9.128, 9.843, 17.833], [0.275, 3.124, 21.863], [8.901, 6.84, 19.483], [1.826, 0.995, 19.695], [9.516, 1.014, 19.95], [3.0, 10.129, 21.667], [4.14, 8.332, 20.089], [1.749, 10.122, 23.252], [1.75, 6.621, 23.246], [7.0, 6.622, 23.254], [6.22, 3.018, 17.265], [2.628, 2.91, 19.57], [4.415, 8.374, 22.148], [3.348, 10.088, 19.507], [3.044, 8.374, 23.618], [7.881, 10.11, 19.444], [7.898, 3.428, 19.503], [6.617, 5.477, 16.812], [6.996, 3.122, 23.251], [1.767, 2.916, 15.651], [4.901, 4.778, 17.982], [0.328, 10.311, 18.99], [0.6, 1.373, 23.678], [6.429, 10.158, 17.958], [3.044, 4.872, 23.617], [9.663, 1.372, 22.151], [5.024, 2.086, 13.144], [5.852, 8.376, 23.679], [5.525, 3.121, 21.86], [0.777, 6.349, 18.789], [2.809, 9.216, 15.451], [1.791, 8.852, 19.142], [5.468, 1.46, 18.223], [3.002, 6.624, 21.662], [7.309, 8.008, 19.194], [5.528, 6.624, 21.864], [4.411, 1.372, 22.151], [0.602, 4.875, 23.676], [0.854, 0.841, 14.135], [8.251, 10.123, 21.667], [6.998, 10.123, 23.251], [9.661, 4.873, 22.151], [8.294, 8.372, 23.624], [0.137, 3.096, 16.886], [0.602, 8.37, 23.677], [2.647, 6.875, 19.567], [3.25, 7.367, 16.052], [8.706, 3.604, 17.649], [9.15, 6.898, 17.453], [4.342, 1.392, 20.026], [3.046, 6.666, 14.198], [8.25, 6.623, 21.668], [0.278, 6.622, 21.857], [5.851, 4.872, 23.675], [7.014, 1.534, 19.574], [0.985, 3.297, 18.611], [4.414, 4.872, 22.146], [5.849, 1.372, 23.677], [2.996, 3.118, 21.663], [3.042, 1.374, 23.626], [3.533, 4.9, 19.795], [8.247, 3.126, 21.667], [3.875, 2.986, 18.026], [5.53, 10.124, 21.858], [0.182, 6.758, 11.978], [8.993, 3.825, 12.118], [3.859, 0.254, 17.658], [1.098, 7.545, 16.439], [0.323, 5.038, 16.384], [3.945, 5.17, 16.106], [7.859, 9.214, 15.199], [3.191, 8.959, 13.31], [9.231, 4.902, 20.074], [6.935, 8.152, 16.979], [10.033, 10.05, 15.743], [2.694, 4.436, 14.425], [9.184, 2.406, 13.187], [5.784, 5.533, 14.858], [3.811, 6.75, 17.998], [7.412, 3.953, 16.702], [4.817, 3.649, 14.281], [2.696, 0.856, 15.795], [0.832, 0.62, 17.145]]}, "structure_after_r2SCAN": {"cell_angstrom": [10.5, 10.5, 29.0], "elements": "O O O Si O O Si Si O O O O O O Si O O Si Si O O O Si O O Si Si Si Si O O O Si Si O O O O O O O O O Si O Si O O O O O O Si Si Si O Si O Si O Si O O Si O Si Si O O O O O O O Hf O O O Hf O O O Hf O O O O Hf Hf Hf O Hf Hf Hf O Hf Hf O Hf O Hf Hf O O O Hf Hf O O O O O Hf O O O Hf O O O Hf Hf O Hf O Hf Hf O O O O O O O O O Hf O O O O O O O O Be O O O O O Gd O Gd Gd Gd O Gd O Be O Gd O", "tags": "0010101110110011100001100000111101010111100011001100110001111111000011002121222112111212221121211121112122122111121222122221211111122211222212121111111111111111111", "positions_angstrom": [[1.993, 1.491, 8.916], [4.124, 2.274, 7.519], [0.997, 8.954, 12.696], [9.264, 4.665, 5.994], [9.581, 9.027, 10.785], [5.684, 2.677, 5.487], [6.165, 10.18, 8.794], [3.638, 4.213, 11.162], [6.403, 2.23, 11.657], [8.797, 4.752, 7.549], [4.07, 0.642, 13.787], [0.719, 5.662, 9.57], [2.145, 7.383, 7.979], [10.11, 0.345, 8.671], [6.664, 5.326, 10.95], [6.887, 9.293, 12.587], [3.525, 3.626, 9.682], [0.971, 0.713, 7.908], [4.201, 2.12, 5.913], [4.209, 0.537, 5.551], [8.827, 8.846, 6.004], [3.514, 3.0, 12.222], [9.677, 0.069, 10.258], [0.707, 1.694, 6.626], [6.186, 9.282, 5.984], [2.077, 8.446, 6.746], [9.853, 7.606, 6.314], [4.667, 9.713, 6.372], [8.28, 2.298, 14.503], [4.596, 8.309, 11.876], [8.302, 2.908, 9.827], [6.906, 4.913, 9.356], [0.854, 7.152, 8.944], [7.218, 1.773, 10.37], [7.365, 2.613, 7.618], [5.077, 4.97, 11.346], [4.688, 10.034, 7.96], [9.236, 10.368, 13.345], [0.137, 0.917, 11.305], [1.262, 8.146, 10.15], [7.636, 3.713, 14.887], [10.065, 7.369, 7.94], [2.804, 2.816, 5.34], [7.881, 3.848, 8.536], [6.078, 1.189, 9.373], [0.192, 6.513, 17.002], [1.689, 9.894, 7.351], [1.978, 3.761, 7.617], [10.435, 4.082, 11.639], [6.791, 6.922, 11.265], [3.549, 8.567, 6.071], [7.71, 10.076, 8.007], [10.306, 1.052, 12.893], [0.743, 5.353, 11.17], [2.926, 2.761, 8.486], [8.186, 3.61, 5.321], [1.425, 3.113, 6.232], [6.231, 9.092, 9.959], [7.687, 10.04, 13.753], [7.105, 1.112, 14.106], [6.1, 8.395, 11.415], [7.708, 4.618, 11.953], [9.32, 1.731, 15.585], [0.317, 8.216, 11.485], [9.304, 6.249, 5.578], [7.235, 2.443, 5.996], [7.643, 9.903, 6.397], [7.726, 0.898, 5.705], [8.194, 0.537, 10.641], [2.352, 5.165, 11.597], [0.268, 4.088, 5.661], [0.856, 7.983, 5.763], [8.318, 4.978, 23.427], [9.775, 8.697, 19.882], [1.774, 3.225, 23.051], [5.233, 7.718, 15.47], [8.316, 1.479, 23.422], [0.303, 10.226, 21.665], [9.689, 8.475, 21.952], [6.36, 4.653, 19.216], [9.218, 9.915, 17.671], [0.301, 3.227, 21.663], [8.979, 6.951, 19.315], [1.882, 1.096, 19.509], [9.566, 1.114, 19.776], [3.026, 10.233, 21.467], [4.162, 8.423, 19.9], [1.775, 10.226, 23.053], [1.775, 6.725, 23.046], [7.026, 6.726, 23.054], [6.198, 3.079, 17.042], [2.639, 3.01, 19.377], [4.441, 8.478, 21.949], [3.388, 10.191, 19.334], [3.069, 8.478, 23.419], [7.958, 10.208, 19.247], [7.924, 3.534, 19.329], [6.587, 5.543, 16.609], [7.022, 3.225, 23.051], [1.717, 3.003, 15.485], [4.881, 4.837, 17.772], [0.381, 10.417, 18.818], [0.626, 1.477, 23.479], [6.498, 10.256, 17.802], [3.069, 4.975, 23.417], [9.689, 1.476, 21.951], [5.098, 2.129, 13.134], [5.878, 8.48, 23.479], [5.551, 3.225, 21.661], [0.796, 6.49, 18.562], [2.702, 9.325, 15.347], [1.848, 8.958, 18.915], [5.53, 1.546, 18.072], [3.028, 6.728, 21.463], [7.394, 8.128, 19.06], [5.554, 6.728, 21.664], [4.436, 1.475, 21.951], [0.628, 4.979, 23.477], [0.966, 0.863, 13.967], [8.277, 10.226, 21.468], [7.024, 10.226, 23.051], [9.687, 4.976, 21.952], [8.319, 8.476, 23.425], [0.118, 3.137, 16.72], [0.628, 8.473, 23.478], [2.677, 6.991, 19.371], [3.253, 7.473, 15.88], [8.695, 3.677, 17.47], [9.106, 6.935, 17.285], [4.386, 1.492, 19.846], [2.993, 6.796, 14.052], [8.276, 6.726, 21.469], [0.303, 6.726, 21.657], [5.877, 4.976, 23.476], [7.082, 1.646, 19.379], [1.001, 3.376, 18.426], [4.44, 4.976, 21.947], [5.875, 1.476, 23.478], [3.022, 3.222, 21.464], [3.068, 1.478, 23.427], [3.537, 4.997, 19.571], [8.273, 3.23, 21.467], [3.864, 3.045, 17.821], [5.555, 10.227, 21.658], [0.054, 6.657, 11.887], [9.009, 3.8, 12.039], [3.957, 0.309, 17.512], [0.952, 7.685, 16.187], [0.323, 5.104, 16.214], [3.925, 5.295, 15.932], [7.968, 9.195, 15.1], [3.088, 9.076, 13.174], [9.251, 5.008, 19.884], [6.939, 8.204, 16.84], [10.313, 9.841, 15.564], [2.663, 4.51, 14.27], [9.207, 2.411, 13.066], [5.795, 5.622, 14.626], [3.82, 6.855, 17.808], [7.396, 4.0, 16.515], [4.821, 3.649, 14.287], [2.778, 1.016, 15.701], [0.886, 0.714, 16.987]]}, "run_times": ["melt and quench of 2 cells with the learned potential PET-MAD, 64 runs (163 atoms): 2,070 to 7,181 s each on 4 vCPUs (AMD EPYC, Intel Xeon).", "r²SCAN relaxation in VASP, 127 runs (163 atoms): 736 to 7,932 s each on 16 vCPUs (AMD EPYC, Intel Xeon).", "HSE06 single point in VASP, 4 runs (163 atoms): 1,262 to 3,246 s each on 16 vCPUs (AMD EPYC)."]}